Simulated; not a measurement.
{"formula": "CdSe", "space_group": "P6_3mc", "property": "the elastic constants, and the bulk, shear and Young's moduli", "method": {"name": "small strains, starting from the crystal as relaxed in revPBE", "program": "our DFT code", "run_in": "revPBE", "as_run": ["Our DFT code strained the relaxed crystal, in revPBE."], "in_general": "The cell is strained slightly along each independent direction, its atoms are relaxed, and the elastic constants are read from the stresses, in the ground state's own method and magnetic order. The moduli are Hill's means for a dense polycrystal at 0 K. They say how a perfect crystal gives at first, and nothing of when it yields or breaks. Our DFT code, VASP or ABINIT gives the forces and stresses, and our own scripts fit the constants to them. Outside our DFT code they also relax the atoms, and they correct VASP's stress for its cutoff."}, "notes": ["Our DFT code strained the relaxed crystal, in revPBE."], "values": {"bulk_modulus_in_GPa": 40, "shear_modulus_in_GPa": 14, "Young's_modulus_in_GPa": 39}, "structure": {"cell": {"a": 4.429, "c": 7.226}, "sites": [["Cd", "2b", "1/3", "2/3", 0], ["Se", "2b", "1/3", "2/3", 0.3759]], "relaxed_in": "revPBE", "starting_structure": "a measured one from the Crystallography Open Database"}, "notes_on_the_results": {"notes": ["Elastic constants in GPa (atoms relaxed under strains of about 1%, x along a and y in the plane of a and b): C₁₁ = 60.9, C₁₂ = 33.2, C₁₃ = 26.7, C₃₃ = 68.3, C₄₄ = 12.7.", "A polycrystal, by Hill's mean: bulk modulus 40.3 GPa, shear modulus 14.5 GPa, Young's modulus 38.8 GPa, Poisson's ratio 0.34."]}, "run_times": {"this_calculation": ["Our DFT code, revPBE relaxation in a fixed cell for the elastic constants, 3 runs (4 atoms, 600 k-points): from 9 s (1 step) to 43 s (3 steps) on 4 vCPUs (Intel Xeon), summing to 73 s.", "Our DFT code, revPBE relaxation in a fixed cell for the elastic constants, 2 runs (4 atoms, 600 k-points, 3 steps): 13 to 28 s each on 16 vCPUs (Intel Xeon).", "Together these used 16 vCPU-minutes."]}}